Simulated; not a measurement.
{"formula": "ErSi2", "space_group": "P6/mmm", "property": "relaxed structure and ground state", "method": {"name": "optB86b-vdW", "program": "VASP 6.6.1", "in_general": "The crystal is relaxed with density functional theory in VASP, a plane-wave PAW code, using optB86b-vdW, a nonlocal van der Waals functional, with spin. DFT starts from a learned potential's guess (PET-MAD or PET-OMat) where that lies near the starting structure, and from the starting structure too where the guess goes far. A few collinear magnetic orders are tried wherever a moment survives, and the relaxation keeps the starting symmetry unless such an order lowers it. All this is at 0 K, for perfectly ordered crystals, without zero-point energy, spin–orbit coupling or a Hubbard U. VASP gives the energies, forces and stresses, and our own optimiser moves the atoms and the cell, with the stress corrected for the finite cutoff.", "caveats": ["Holding 4f in the core can leave false steps in formation energy against La and Lu, which keep it in the valence. We haven't measured them in optB86b-vdW. A frozen 4f shell overstates the lanthanides' contraction. In our r²SCAN tests against measured cells, insulators' volumes were typically 2% too large with Pr or Nd and 1 to 2% too small with Dy to Tm, against 0.5% too large with Y, La or Lu.", "The real crystal lacks some of its Si. This is the ideal structure, with none missing.", "Our PAW files hold the 4f electrons of Er in the core, as those of a trivalent ion, so its 4f moments and levels are left out unless a method treats that shell by name."]}, "notes": ["Er is calculated as trivalent, with its 4f electrons held in the core, so their moment and levels are left out.", "Holding 4f in the core can leave false steps in formation energy against La and Lu, which keep it in the valence. We haven't measured them in optB86b-vdW. A frozen 4f shell overstates the lanthanides' contraction. In our r²SCAN tests against measured cells, insulators' volumes were typically 2% too large with Pr or Nd and 1 to 2% too small with Dy to Tm, against 0.5% too large with Y, La or Lu."], "values": {"volume_Å3_per_atom": 18.48, "density_g_per_cm3": 6.69, "formation_energy_eV_per_atom": -0.506, "band_gap_eV": 0.0, "magnetic_order_without_4f_moments": "none"}, "structure": {"cell": {"a": 4.086, "c": 3.834}, "sites": [["Er", "1a", 0, 0, 0], ["Si", "2d", "1/3", "2/3", 0.5]], "relaxed_in": "optB86b-vdW", "starting_structure": "a calculated one from the Materials Project", "before_relaxation": {"space_group": "P6/mmm", "cell": {"a": 4.07, "c": 3.862}, "sites": [["Er", "1a", 0, 0, 0], ["Si", "2d", "1/3", "2/3", 0.5]]}}, "notes_on_the_results": {"notes": ["Relaxed ErSi₂: space group P6/mmm, 3 atoms in the primitive cell, 18.48 Å³ per atom, 6.69 g/cm³", "Neighbours: Er has 12 Si at 3.04 Å. Si has 3 Si at 2.36 Å and 6 Er at 3.04 Å. The shortest Er–Er distance is 3.83 Å.", "Formation energy: −0.506 eV per atom, from hcp Er (space group P6_3/mmc) and Si (space group Fd-3m).", "Magnetism: no moments. No lower state came from starting with parallel spins. Er's 4f moment is left out, since its 4f electrons are held in the core.", "Band gap (optB86b-vdW): none, so it is a metal. The density of states at the Fermi level, averaged over about 0.1 eV, is 0.64 per eV per atom."]}, "run_times": {"this_calculation": ["The learned potential PET-OMat, first guess at the structure, which DFT may not use (3 atoms): 8 s on 4 vCPUs (AMD EPYC).", "VASP, optB86b-vdW single point, 3 runs (3 atoms, light settings): from 8 s (8×8×8 k-mesh) to 26 s (8×8×8 k-mesh, spin-polarised) on 16 vCPUs (AMD EPYC), summing to 55 s.", "The learned potential PET-OMat, finite-difference Hessian to precondition DFT's relaxation, 2 runs (3 atoms): 12 to 13 s each on 4 vCPUs (AMD EPYC).", "VASP, optB86b-vdW relaxation, 2 runs (3 atoms): 31 s (392 k-points, 4 steps) and 66 s (2,366 k-points, 3 steps) on 16 vCPUs.", "VASP, optB86b-vdW single point with band energies (3 atoms, 10×10×10 k-mesh, bands at 188 k-points): 31 s on 16 vCPUs (AMD EPYC).", "Together these used 51 vCPU-minutes."]}}